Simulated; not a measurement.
{"formula": "Cu2BeSiS4", "space_group": "I-42m", "property": "point defect", "of": {"defect": "Be on Si's site"}, "method": {"name": "HSE06 supercell at one k-point, with the atoms held where r²SCAN left them after a search in PBEsol, and corrected for its size", "program": "VASP 6.6.1, with our DFT code for the band gap and the permittivities, and pydefect 0.10.1 for the correction"}, "notes": ["Charges from +2 to −2 were calculated, in a supercell of 48 atoms whose images lie 9.5 Å apart. There, at one mean-value k-point, away from Γ, VASP relaxed 15 defect structures with PBEsol, and then, with r²SCAN, the best at each charge that the defect held. A relaxation stops, often at its first step in the second functional, once it is predicted to gain under 4 meV more in the first or 8 meV in the second, and that gain is counted. One that runs out of steps may have up to 50 meV left. The size correction (after Kumagai and Oba) uses a static permittivity of 8.3 to 8.8 by axis.", "Each charge's spin was chosen at a k-point that splits degenerate levels, and in PBEsol unless another came close there, so a higher one may be the true one. Only the nearest neighbours are listed, so longer bonds may be left out.", "The remaining notes are on the crystal's structure and ground state.", "r²SCAN puts Cu's and Ag's filled d levels too high, so such a compound's gap is typically 0.6 to 1.1 eV too narrow, and can close."], "caution": "Some of these results are doubtful; see the notes after them.", "structure": {"cell": {"a": 5.005, "c": 10.596}, "sites": [["Cu", "4d", 0, 0.5, 0.25], ["Be", "2a", 0, 0, 0], ["Si", "2b", 0, 0, 0.5], ["S", "8i", 0.2493, 0.2493, 0.1158]], "relaxed_in": "r²SCAN", "starting_structure": "a calculated one, made by putting other elements into a structure from the Materials Project or the Crystallography Open Database and relaxing it with the learned potential PET-OMat"}, "values": {"host_band_gap_eV": 2.71, "stable_charges": [0, -1, -2], "transition_levels": [{"charges": "0/-1", "above_valence_band_eV": 0.45, "below_conduction_band_eV": 2.26}, {"charges": "-1/-2", "above_valence_band_eV": 0.83, "below_conduction_band_eV": 1.88}]}, "ground_state": {"method": "r²SCAN", "program": "our DFT code", "energy_above_hull_meV_per_atom": 35, "magnetic_order": "none"}, "notes_on_the_results": {"notes": ["VASP then ran HSE06 on four of the defect's structures and on the perfect cell, with the atoms held. Those are the states that were stable in r²SCAN or might become so, and the hybrid hasn't tested any other charge. The valence-band top is the perfect cell's highest level, moved by r²SCAN's step from its k-point to the true top, and the gap of 2.7 eV is HSE06's by our DFT code.", "As the Fermi level rises through the gap, the defect's charge goes from 0 to −1, then −2. (0/−1) lies 0.45 eV above the valence-band top and 2.26 eV below the conduction-band bottom. (−1/−2) lies 0.83 eV above the valence-band top and 1.88 eV below the conduction-band bottom. No positive state was found to be stable in the gap (though the crossing (+1/0) lies only 0.01 eV inside the valence band).", "Counting from the valence-band top, the study from r²SCAN's energies, in the same gap, has (0/−1) at 0.80 eV; (−1/−2) at 1.28 eV.", "At a charge of −2, it has 4 S at 2.13 Å, where Si had 4 S at 2.16 Å. At a charge of −1, with one unpaired electron and 60% of the atoms' spin on two Cu and three S, it has 4 S at 2.11 to 2.14 Å, where Si had 4 S at 2.16 Å. At a charge of 0, with two unpaired electrons and 66% of the atoms' spin on four Cu and four S, it has 4 S at 2.12 Å, where Si had 4 S at 2.16 Å.", "HSE06 often makes so wide a gap too narrow, by a few tenths of an eV or, in the widest, by over 2 eV, so levels may lie further from one edge or both than is given, and one just inside the true gap may be missed.", "The remaining notes are on the crystal's structure and ground state.", "The crystal lies 35 meV per atom above another structure of this formula, one from our own calculations in space group I-4."], "on_the_method": {"known_error": "This sort of defect wasn't checked systematically, but donors' levels deeper than 0.1 eV were 0.3 eV from measured ones on average, and anion vacancies' 0.5 eV."}}, "run_times": {"this_property": ["Our DFT code, r²SCAN single point (8 atoms, 75 k-points): 7 s on 4 vCPUs (AMD EPYC).", "Our DFT code, HSE06 single point with band energies (8 atoms, 75 k-points, bands at 4 k-points): 46 s on 16 vCPUs (AMD EPYC).", "Our DFT code, r²SCAN single point with band energies (8 atoms, 147 k-points, bands at 4 k-points): 11 s on 4 vCPUs (AMD EPYC).", "Our DFT code, r²SCAN DFPT Γ-point phonons, permittivity and Born charges with their ground state (8 atoms, 128 k-points, further k-points of its own for the field's response): 20 s on 16 vCPUs (AMD EPYC).", "pydefect, finite-size charge corrections, 23 runs: 2 to 3 s each on 4 vCPUs, summing to 56 s.", "Its runs, timed or not, include those on the perfect crystal, and the semilocal search for the defect's structures."]}}